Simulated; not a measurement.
{"formula": "Na3CuO2", "space_group": "Ibam", "property": "spin–orbit splittings at the band edges", "method": {"name": "r²SCAN with spin–orbit coupling", "program": "dft", "known_error": "In our tests on 11 semiconductors with no atom heavier than tellurium, r²SCAN's split-off energies were typically 5% under the measured ones (in Carrier and Wei, arXiv:cond-mat/0403409), while its gaps are usually too narrow, and its spin splittings have had only one test against measurement (Sakano et al., arXiv:1205.3005)."}, "notes": ["The bands, and so the gap, were made self-consistent with spin–orbit coupling, with no atom moved.", "The crystal has an inversion, which with time reversal keeps every level twofold, so no band's spins are split.", "Coordinates of k are in the reciprocal axes of the conventional cell.", "The remaining notes are on the crystal's structure and ground state.", "r²SCAN binds monovalent Cu in oxides too weakly against divalent Cu and the metal, by about 0.1 eV for each Cu atom in our test against measurement. So it makes Cu₂O unstable against CuO and Cu, though the real one is stable.", "r²SCAN puts Cu's and Ag's filled d levels too high, so such a compound's gap is typically 0.8 to 1.5 eV too narrow, and can close."], "values": {"r²SCAN_gap_without_the_coupling_eV": 1.56, "r²SCAN_gap_with_the_coupling_eV": 1.55, "valence_top_at": "zone-boundary point k = (0, 1, 0)", "conduction_bottom_at": "Γ", "valence_spin_splitting_meV": 0, "valence_spin_splitting_coefficient_α_eV_Å": 0, "conduction_spin_splitting_meV": 0, "conduction_spin_splitting_coefficient_α_eV_Å": 0}, "structure": {"cell": {"a": 5.251, "b": 10.404, "c": 5.902}, "sites": [["Na", "4a", 0, 0, 0.25], ["Na", "8g", 0, 0.2618, 0.25], ["Cu", "4d", 0.5, 0, 0], ["O", "8j", 0.2482, 0.1257, 0]], "relaxed_in": "r²SCAN", "starting_structure": "a calculated one from the Open Quantum Materials Database"}, "ground_state": {"method": "r²SCAN", "program": "dft", "energy_above_hull_meV_per_atom": 7, "magnetic_order": "none"}, "notes_on_the_results": {"notes": ["Without the coupling, neither edge is a threefold level that lies clear of the other bands, so no split-off energy is given.", "The remaining notes are on the crystal's structure and ground state.", "The crystal lies 7 meV per atom above another structure of this formula, one from the Materials Project in space group P4_2/mnm."]}, "run_times": {"this_property": ["r²SCAN+SOC single point with band energies (12 atoms, 72 k-points, with a search for the band edges over many further k-points): 9 s on 16 vCPUs (Intel Xeon)."]}}